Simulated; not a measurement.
{"material": "amorphous Ge₃₈Sb₁₉Se₄₃", "nominal_atomic_percent": {"Ge": 38.0, "Sb": 19.0, "Se": 43.0}, "how_its_cells_were_made": "A learned potential (a NEP) cooled 6 melts of about 100 atoms (starting temperature 1200 K) at 0.7 K/ps, under 0.3 GPa, and another, PET-MAD, annealed them. VASP, in r²SCAN+rVV10 without spin, then relaxed each glass's atoms and volume at 0 K. The melts were cooled under a load, which was chosen to bring six trial glasses near their measured densities. So fast a quench leaves more disorder than a real glass has, and the composition may really crystallise or unmix.", "cell": "Number 2 of 6. One cell's values scatter about the glass's.", "atoms_in_the_cell": {"Ge": 39, "Sb": 20, "Se": 44}, "structure": {"method": "A learned potential's quench, last relaxed in r²SCAN+rVV10 by our DFT code.", "cubic_cell_side_angstrom": 14.169, "positions_angstrom": {"Ge": [[2.39, 10.92, 6.49], [3.91, 3.31, 3.25], [13.51, 11.91, 8.56], [12.21, 0.22, 5.83], [8.15, 0.69, 7.14], [11.02, 12.33, 8.61], [12.55, 12.33, 2.38], [5.05, 13.16, 8.61], [7.24, 5.92, 8.08], [12.35, 1.4, 3.7], [10.55, 0.39, 7.65], [12.08, 8.92, 2.18], [2.79, 6.12, 12.15], [0.76, 12.2, 1.43], [14.12, 1.75, 12.79], [2.99, 13.14, 7.28], [0.06, 8.13, 6.97], [7.01, 6.51, 4.01], [12.58, 4.91, 6.93], [0.21, 4.89, 5.25], [5.97, 12.11, 2.77], [3.85, 11.48, 1.39], [3.66, 1.26, 14.15], [11.5, 3.69, 3.66], [14.12, 10.65, 6.48], [0.63, 4.03, 9.99], [7.73, 3.82, 4.81], [7.09, 2.38, 8.78], [7.55, 0.66, 11.7], [6.78, 12.82, 13.25], [11.92, 4.07, 11.9], [5.58, 7.02, 9.67], [14.02, 1.37, 7.01], [13.07, 3.07, 8.52], [5.46, 9.67, 0.46], [3.8, 10.34, 10.5], [5.9, 13.62, 4.87], [6.73, 8.23, 2.14], [10.17, 6.59, 1.82]], "Sb": [[10.57, 9.78, 12.28], [1.18, 7.49, 1.15], [8.21, 4.71, 11.4], [8.94, 9.17, 8.99], [12.15, 11.82, 5.02], [14.13, 10.24, 10.54], [1.66, 2.67, 5.51], [3.58, 9.11, 8.14], [1.43, 7.57, 9.25], [9.48, 12.12, 10.81], [10.95, 2.17, 9.82], [5.79, 9.46, 5.84], [4.06, 8.53, 12.55], [10.88, 13.46, 12.99], [7.31, 1.71, 1.19], [12.73, 0.29, 11.07], [2.59, 5.01, 8.43], [0.74, 1.62, 2.94], [4.4, 5.58, 0.23], [1.02, 14.05, 8.88]], "Se": [[11.19, 0.14, 2.08], [12.06, 7.2, 7.19], [10.73, 7.76, 3.8], [7.42, 10.21, 3.62], [9.87, 4.23, 2.01], [11.25, 8.49, 10.11], [7.77, 1.12, 4.73], [12.02, 7.3, 0.44], [5.01, 1.22, 9.4], [1.12, 0.03, 13.95], [10.23, 5.6, 12.7], [9.4, 1.49, 13.16], [6.9, 12.7, 7.05], [1.82, 2.67, 11.57], [7.3, 10.48, 13.25], [4.38, 12.88, 13.58], [1.71, 9.2, 13.42], [3.69, 10.45, 4.53], [13.4, 4.99, 3.09], [5.8, 11.63, 10.31], [2.02, 11.79, 11.12], [8.38, 7.49, 0.58], [13.58, 5.76, 11.08], [2.72, 3.82, 1.1], [8.4, 7.65, 6.85], [3.56, 7.26, 2.1], [6.17, 4.41, 2.86], [4.83, 1.1, 2.33], [10.83, 10.8, 1.53], [10.0, 10.66, 7.16], [1.47, 13.38, 3.52], [12.89, 10.93, 12.75], [5.06, 7.05, 5.33], [12.95, 3.37, 14.02], [1.4, 6.94, 5.34], [6.06, 2.23, 13.12], [0.18, 9.39, 2.76], [3.94, 0.53, 5.71], [6.21, 4.0, 6.9], [7.75, 13.21, 1.34], [7.12, 7.09, 11.54], [9.27, 5.12, 9.06], [10.6, 4.12, 5.84], [4.36, 4.95, 10.43]]}}, "density": {"method": "The volume that VASP's r²SCAN+rVV10 gave after the learned potential's quench.", "known_error": "It was about 4% under the measured density in 32 chalcogenide glasses and films.", "g_per_cm3": 5.1}, "thermal_conductivity": {"method": "Calculated by the harmonic theory of Allen and Feldman, in r²SCAN+rVV10 without spin, by our plane-wave PAW DFT code. That relaxed the cell's atoms again at its volume, to 0.003 eV/Å, and found its force constants by perturbation theory, at 300 eV and Γ. They were interpolated to 4×4×4 wavevectors, with the long-ranged forces of the Born charges. A mode's diffusivity sums its couplings to the others by the heat flux, and we gave that sum's delta function a Gaussian's standard deviation of 0.38 meV, which is four spacings of the lower half of the modes. The modes have Bose–Einstein statistics, and the structure is frozen at every temperature. Anharmonicity, the long free paths of sound waves, any electrons' heat and a film's interfaces are left out.", "known_error": "It usually reads low, and it failed its check on changes. For about 35 chalcogenide glasses and films at room temperature, it gave a median of about 0.75 of the measured value, and 0.6 to 1.15 for eight in ten. Most bulk selenides read about 0.7, as did Ge₂Sb₂Te₅, the best-measured film, while one laboratory's films and two Te-rich glasses mostly read high. It followed the changes among bulk Ge–Ga–Se glasses, but among like tellurides it did worse than assuming none. Other temperatures are unchecked, and many such glasses soften or crystallise below 600 K.", "at_300_k_w_per_m_k": 0.178, "along_x_y_and_z_at_300_k_w_per_m_k": [0.171, 0.196, 0.169], "by_temperature_w_per_m_k": {"100 K": 0.161, "150 K": 0.171, "200 K": 0.175, "250 K": 0.177, "300 K": 0.178, "400 K": 0.18, "500 K": 0.18, "600 K": 0.181}}, "dielectric_response": {"method": "Perturbation theory in r²SCAN+rVV10 by our DFT code, on one shifted k-point, with the ions' part from the harmonic modes at Γ. One soft mode can dominate that part in a cell.", "known_error": "These weren't checked against measurements, and defect levels in a quenched cell's gap can inflate them. In 99 chalcogenide cells the electronic constant was a median 6% above that of a method in VASP, and the static one 9%. In this cell, the program warned that the k-points may be too few for this response.", "electronic_dielectric_constant": 13.5, "static_dielectric_constant": 22.6, "mean_born_charges_e": {"Ge": 1.6, "Sb": 1.31, "Se": -2.02}}, "run_times": ["r²SCAN+rVV10 relaxation, perturbation theory with a field and Allen–Feldman sums in our DFT code (103 atoms): 1,044 s on 16 vCPUs (AMD EPYC)."]}